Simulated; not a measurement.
{"formula": "Zn2GaPN4", "space_group": "I-4", "property": "point defect", "of": {"defect": "Ga on Zn's site", "site": ["Zn", "2a", 0, 0, 0]}, "method": {"name": "HSE06 supercell at one k-point, with the atoms held where r²SCAN left them after a search in PBEsol, and corrected for its size", "program": "VASP 6.6.1, with our DFT code for the band gap and the permittivities, and pydefect 0.10.1 for the correction", "known_error": "This sort of defect wasn't checked systematically, but donors' levels deeper than 0.1 eV were 0.3 eV from measured ones on average, and anion vacancies' 0.5 eV."}, "notes": ["Charges from +1 to −1 were calculated, in a supercell of 80 atoms whose images lie 9.6 Å apart. There, at one mean-value k-point, away from Γ, VASP relaxed nine defect structures with PBEsol, and then, with r²SCAN, the best at each charge that the defect held. A relaxation stops, often at its first step in the second functional, once it is predicted to gain under 4 meV more in the first or 8 meV in the second, and that gain is counted. One that runs out of steps may have up to 50 meV left. The size correction (after Kumagai and Oba) uses a static permittivity of 9.9 to 10.0 by axis. Of two sites it is on the one that is lowest at a charge of +1, by 0.27 eV in PBEsol. Its other charges were started only there, and on another site its levels may differ.", "Only the nearest neighbours are listed, so longer bonds may be left out.", "The remaining notes are on the crystal's structure and ground state.", "The gap in r²SCAN is typically 20 to 30% too narrow, by our tests."], "caution": "Some of these results are doubtful; see the notes after them.", "values": {"host_band_gap_eV": 3.88, "stable_charges": [1, 0], "transition_levels": [{"charges": "+1/0", "above_valence_band_eV": 3.84, "below_conduction_band_eV": 0.04, "kind": "shallow donor"}]}, "structure": {"cell": {"a": 4.471, "c": 8.479}, "sites": [["Zn", "2a", 0, 0, 0], ["Zn", "2c", 0, 0.5, 0.25], ["Ga", "2b", 0, 0, 0.5], ["P", "2d", 0, 0.5, 0.75], ["N", "8g", 0.2047, 0.7216, 0.6363]], "relaxed_in": "r²SCAN", "starting_structure": "a calculated one from the Alexandria database"}, "ground_state": {"method": "r²SCAN", "program": "our DFT code", "energy_above_hull_meV_per_atom": 12, "magnetic_order": "none"}, "notes_on_the_results": {"notes": ["VASP then ran HSE06 on two of the defect's structures and on the perfect cell, with the atoms held. Those are the states that were stable in r²SCAN or might become so, and the hybrid hasn't tested any other charge. The valence-band top is the perfect cell's highest level, moved by r²SCAN's step from its k-point to the true top, and the gap of 3.9 eV is HSE06's by our DFT code.", "As the Fermi level rises through the gap, the defect's charge goes from +1 to 0. (+1/0) is shallow: no deeper state of its electron was found, and a hydrogen-like model with a calculated band mass of 0.3 free-electron masses binds it by roughly 0.041 eV. No negative state was found to be stable in the gap.", "Counting from the valence-band top, the study from r²SCAN's energies, in the same gap, has (+1/0) shallow, about 0.041 eV from the conduction-band bottom by a hydrogen-like model.", "At a charge of +1, it has 4 N at 1.95 Å, where Zn had 4 N at 2.02 Å.", "In HSE06 some of the charge is in a band at a charge of 0, so that state is left out.", "At a charge of −1 the extra electrons spread widely from each of the search's usual starting structures that settled in PBEsol, whose conduction band lies too low. So three distorted starting structures were relaxed again at a k-point where that band lies 0.96 eV higher. The lowest structure that kept those electrons localised was relaxed in r²SCAN at the usual k-point, and kept them there too.", "These further numbers aren't settled. A state at a charge of 0 isn't counted, since some of the charge is in a band. If it is counted, then by HSE06's own states, at +1 and 0, (+1/0) lies 0.31 eV inside the conduction band. The energy of so spread an electron depends on the cell. At its one k-point, the perfect crystal's lowest empty level lies 0.70 eV above the conduction-band bottom, and the electron gains up to 0.15 eV by exchange with itself.", "A shallow level's depth isn't the hybrid's own, since the model takes its mass and permittivity from the study in r²SCAN. HSE06 often makes so wide a gap too narrow, by a few tenths of an eV or, in the widest, by over 2 eV, so levels may lie further from one edge or both than is given, and one just inside the true gap may be missed.", "The remaining notes are on the crystal's structure and ground state.", "The crystal lies 12 meV per atom above another structure of this formula, one from our own calculations in space group Pc."]}, "run_times": {"this_property": ["Our DFT code, r²SCAN single point (8 atoms, 5×5×5 k-mesh): 6 s on 4 vCPUs (AMD EPYC).", "Our DFT code, HSE06 single point with band energies (8 atoms, 5×5×5 k-mesh, bands at 3 k-points): 32 s on 16 vCPUs (AMD EPYC).", "Our DFT code, r²SCAN single point with band energies (8 atoms, 245 k-points, bands at 4 k-points): 9 s on 4 vCPUs (AMD EPYC).", "Our DFT code, r²SCAN DFPT Γ-point phonons, permittivity and Born charges with their ground state (8 atoms, 5×5×5 k-mesh, further k-points of its own for the field's response): 9 s on 16 vCPUs (AMD EPYC).", "pydefect, finite-size charge corrections, 10 runs: 2 to 3 s each on 4 vCPUs (AMD EPYC), summing to 23 s.", "Its runs, timed or not, include those on the perfect crystal, and the semilocal search for the defect's structures."]}}